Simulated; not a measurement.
{"formula": "Sc2RuPtGa4", "space_group": "Amm2", "property": "Mössbauer parameters", "of": {"nucleus": "99Ru"}, "method": {"name": "r²SCAN", "program": "dft", "known_error": "In our tests its isomer shifts missed 11 measured ones by 0.06 mm/s on average, of a range of 1.9."}, "notes": ["The parameters are for atoms at rest. Velocities are for the γ ray of 89.4 keV. The coupling is eQVzz, for the excited level's tabulated quadrupole moment Q of +231 mb (Stone, IAEA, INDC(NDS)-0833, 2021).", "The isomer shift is against Ru metal, from the density at the nucleus by a straight line that is fitted to the measured shifts of 11 sites. Four of those are complex ions, which we calculated in salts of our own choice. We haven't compared this nucleus's calculated couplings with measured ones.", "Spin–orbit coupling is left out, which can move the gradients at and beside Pt. In our tests it moved some heavy elements' by next to nothing, and Bi's in Bi₂Se₃ by over half."], "values": {"sites": {"Ru": {"isomer_shift_mm_per_s": -0.28, "quadrupole_coupling_mm_per_s": 0.13, "Vzz_1e21_V_per_m2": 1.69, "asymmetry": 0.42, "Vzz_axis": "along a"}}}, "structure": {"cell": {"a": 6.566, "b": 4.221, "c": 9.69}, "sites": [["Sc", "2a", 0, 0, 0], ["Sc", "2b", 0.5, 0, 0.1635], ["Ru", "2a", 0, 0, 0.2805], ["Pt", "2b", 0.5, 0, 0.8761], ["Ga", "4c", 0.1976, 0, 0.7091], ["Ga", "4c", 0.2981, 0, 0.4459]], "relaxed_in": "r²SCAN", "starting_structure": "a calculated one from the Open Quantum Materials Database"}, "ground_state": {"method": "r²SCAN", "program": "dft", "energy_above_hull_meV_per_atom": 60, "magnetic_order": "none"}, "notes_on_the_results": {"notes": ["By Löwdin's projections, Ru's d orbitals hold 7.57 electrons, and dxy + dx²−y² − (dxz + dyz)/2 − dz² is +0.05, with z along the axis of Vzz. These counts move charge from anions to cations, so they compare only between sites with like neighbours, and to about 0.03 electron. A positive imbalance makes Vzz more positive, but uneven p orbitals, which aren't counted, often outweigh it."]}, "run_times": {"this_property": ["r²SCAN single point with electric field gradients, 2 runs (8 atoms): 20 s (1,350 k-points) and 46 s (3,240 k-points) on 16 vCPUs (AMD EPYC).", "r²SCAN single point (8 atoms, 750 k-points): 61 s on 4 vCPUs (AMD EPYC).", "Together these used 22 vCPU-minutes."]}}